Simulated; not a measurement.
{"title": "On bare β-Ga₂O₃(010), one Ga atom takes 2 CF₃COO", "sort": "removal by an acid", "process": "A model of a step in thermal atomic layer etching. Materials and reagents are varied systematically, so this pair needn't be a known or workable etch.", "surface": "bare β-Ga₂O₃(010). The reacting atom is one of the top Ga atoms, chosen for its low coordination. It starts with 3 O as neighbours.", "notation": "Each energy is that of its equation's right side less the left, so it's negative where energy is released. What isn't in square brackets is a gas.", "series": [{"series": "On oxides, a metal atom takes 2 CF₃COO", "what_changes": "the surface", "here": "bare β-Ga₂O₃(010)"}, {"series": "On bare β-Ga₂O₃(010), one Ga atom takes 2 of an anionic ligand", "what_changes": "the ligand", "here": "CF₃COO"}, {"series": "On bare β-Ga₂O₃(010), one Ga atom takes one CF₃COO after another", "what_changes": "their number", "here": 2}], "method": {"slab": "The slab was cut from the bulk crystal, with 6 planes, of which the lowest 2 are held. Its back is bare and relaxed. For this record DFT relaxed all but the 40 held atoms of the slab's 120 (Ga₄₈O₇₂), in a periodic cell of 11.59 by 12.21 Å at 104° (1.37 nm²) that is 27.5 Å high.", "dft": "Plane-wave PAW DFT in our DFT code, with a cutoff of 570 eV (around which the plane waves fade out), the Γ point alone, Gaussian smearing of 0.02 eV and a dipole correction. Each gas is one molecule in a box, at the same cutoff. Structures were converged on r²SCAN+rVV10's own forces, to 0.03 eV/Å unless a doubt says otherwise, by our optimiser, in which a learned potential only chooses the next point. Each energy is then a single point with a search for lower electronic states, magnetic ones included. The values in HSE06-D3(BJ), rev-vdW-DF2, RPBE and ωB97M-V are such single points on r²SCAN+rVV10's structures, and not those methods' own minima or saddles. RPBE has no dispersion term, so can put a state that dispersion binds, as it does a large adsorbed molecule, far too high.", "search": "Each changed surface was searched with the potential PET-MAD-S 1.6, learned from r²SCAN without spin, with D3(BJ) added, in 480 to 960 relaxations from random starts, short hot dynamics, ligands placed anew, hops of anions and hops of protons. Only forms in which every ligand is whole and bonded to the reacting atom, and no other metal atom has moved by over 1.6 Å, were counted. Those counts include a deeper search, from new starts and with more moves of anions, for the surface with 1 CF₃COO on its Ga atom and 1 H on its O atoms and the surface with 2 CF₃COO on its Ga atom and 2 H on its O atoms. Molecules' shapes and spins were searched with the learned potential OrbMol-v2. DFT relaxed the lowest one or few of each, and its own lowest is given. A lower form may exist."}, "known_errors": ["This sort missed our check against whether acetylacetone etches oxide powders continuously, a little or not at all, which tests only an order. Over 9 cases, the energy of an atom's whole removal from one flat face in r²SCAN+rVV10 put 7 of 20 like pairs (35%) in the measured order, where the mark was 75% and chance gives 50%. So these energies alone don't tell which oxides an acid etches. No other acid was tested. Split afterwards, 4 of 6 pairs of one valence were right, but only 3 of the other 14. The likely reason is that these energies lack the entropy of the gas that is used up, and so favour a metal that takes more ligands.", "A search with twice the effort and another seed led DFT to a form of one of the changed surfaces over 0.1 eV lower in 11 of 46 repeated cases (by up to 1.33 eV). Those repeats were made without any deeper search. On halides, slabs with 1.5 to 2.1 times the atoms changed 12 cases' energies by 0.076 eV on average (2.1% of their mean size), and by at most 0.22. VASP, on the same structures and where it found the same total moments, changed 26 cases' energies by 0.035 eV on average (1.3% of their mean size), and by at most 0.18. A finer k-mesh changed 24 cases' energies by 0.007 eV on average (0.2% of their mean size), and by at most 0.08.", "With two or more ligands on the atom, one search alone can miss a far lower form. ", "Molecules and crystals passed our check of the changes between like cases, against measured or tabulated enthalpies, which include the vibrations that these energies lack. r²SCAN+rVV10's mean errors, with their shares of the enthalpies' mean size, were 0.17 eV (5%) for 19 sublimations of halides, 0.10 eV (9%) for 13 gaseous dimers and adducts, 0.31 eV (33%) for 9 gas reactions that each exchange two to four F for Cl (half of it from InF₃ alone) and 0.33 eV (35%) for 4 reactions that form gaseous acetylacetonates. In the first two groups its values mostly lie above the enthalpies. On r²SCAN+rVV10's structures the four shares were 4, 8, 50 and 52% in HSE06-D3(BJ); 11, 10, 39 and 46% in rev-vdW-DF2; 43, 42, 41 and 53% in RPBE; 4, 5, 35 and 24% in ωB97M-V.", "Energies are electronic ones, extrapolated to no smearing, with no zero-point, thermal or entropy terms and no spin–orbit coupling. They hold for this slab and coverage, and the slab's size wasn't varied for this case.", "These are differences between minima. No barrier was calculated, nor any decomposition of the ligands, and each gas is the one written molecule, though some would condense or form larger ones."], "values": [{"quantity": "energy to take up the last ligand from its acid", "definition": "[the surface with 1 CF₃COO on its Ga atom and 1 H on its O atoms] + CF₃COOH → [the surface with 2 CF₃COO on its Ga atom and 2 H on its O atoms]", "eV": {"r²SCAN+rVV10": -3.08, "HSE06-D3(BJ)": -2.88, "rev-vdW-DF2": -2.57, "RPBE": -1.51, "ωB97M-V": -3.1}, "agreement": "The 4 methods with dispersion agree on the sign, and span 0.53 eV, or 17% of r²SCAN+rVV10's value. RPBE, without dispersion, has the same sign as r²SCAN+rVV10."}], "notes": ["In the search for the surface with 2 CF₃COO on its Ga atom and 2 H on its O atoms, the learned potential met a form 0.50 eV below its own lowest, in which a ligand was no longer bonded to the reacting atom, and which DFT didn't calculate. That form was passed over, so the state may be metastable.", "With 2 CF₃COO, 1 of the surface's own O has changed site. That state's energy includes this, on which the methods can differ much."], "states": {"about": "All of these are r²SCAN+rVV10's, unless a key names another method. An atom's number is its place in the cell, and a bonded neighbour is any atom within about 1.3 times the sum of the covalent radii. A slab's gap and edges are those of the whole thin slab at its k-points, surface states and underside included, so they aren't the material's own. The dipole is the whole cell's, and is positive where its positive end is on top. Numbers differ from state to state. Positions are those of the reacting atom, its ligands and their bonded neighbours, or of the atoms around a vacancy, with the vacuum along +z.", "each": [{"state": "the starting surface", "formula": "Ga₄₈O₇₂", "bonded_neighbours_Å": {"Ga104": "O111 1.73, O116 1.79, O98 1.83"}, "bonds_that_tie_it_to_the_surface_Å": {"Ga104": [1.73, 1.79, 1.83]}, "bader_charges_e": {"Ga104": 1.85}, "gap_eV": {"r²SCAN+rVV10": 1.92, "HSE06-D3(BJ)": 3.11}, "band_edges_from_the_vacuum_eV": {"r²SCAN+rVV10": {"highest_filled": -6.41, "lowest_empty": -4.48}, "HSE06-D3(BJ)": {"highest_filled": -7.19, "lowest_empty": -4.08}}, "dipole_e_Å": 0.0, "positions_Å": "O98 4.44 11.78 12.22; Ga104 4.29 10.41 13.43; O111 2.68 9.92 13.80; O116 5.84 9.57 13.76"}, {"state": "the surface with 1 CF₃COO on its Ga atom and 1 H on its O atoms", "formula": "Ga₄₈C₂HO₇₄F₃", "other_starts_relaxed_by_dft_lie_higher_by_eV": [0.08, 0.2, 0.21, 0.37], "bonded_neighbours_Å": {"Ga104": "O111 1.76, O116 1.85, O98 1.86, O128 1.92", "H121": "O118 1.05"}, "bonds_that_tie_it_to_the_surface_Å": {"Ga104": [1.76, 1.85, 1.86]}, "ligands'_bonds_to_metal_atoms_Å": ["CF₃COO: O122–Ga102 1.92, O128–Ga104 1.92"], "rise_from_its_starting_place_Å": 0.29, "bader_charges_e": {"Ga104": 1.96, "O122": -1.25, "O128": -1.24, "sum over the ligands": -0.7}, "gap_eV": {"r²SCAN+rVV10": 1.93, "HSE06-D3(BJ)": 3.12}, "dipole_e_Å": 0.0}, {"state": "the surface with 2 CF₃COO on its Ga atom and 2 H on its O atoms", "formula": "Ga₄₈C₄H₂O₇₆F₆", "other_starts_relaxed_by_dft_lie_higher_by_eV": [0.14, 0.43, 0.7, 0.71, 0.76, 0.76], "bonded_neighbours_Å": {"Ga104": "O98 1.78, O116 1.80, O122 1.89, O130 1.93", "H121": "O111 0.97", "H129": "O118 1.03"}, "bonds_that_tie_it_to_the_surface_Å": {"Ga104": [1.78, 1.8]}, "ligands'_bonds_to_metal_atoms_Å": ["CF₃COO: O122–Ga104 1.89, O128–Ga102 1.97", "CF₃COO: O130–Ga104 1.93, O136–Ga108 2.06"], "rise_from_its_starting_place_Å": 0.28, "bader_charges_e": {"Ga104": 1.97, "O122": -1.23, "O128": -1.24, "O130": -1.26, "O136": -1.21, "sum over the ligands": -1.42}, "gap_eV": {"r²SCAN+rVV10": 2.02, "HSE06-D3(BJ)": 3.2}, "band_edges_from_the_vacuum_eV": {"r²SCAN+rVV10": {"highest_filled": -6.18, "lowest_empty": -4.16}, "HSE06-D3(BJ)": {"highest_filled": -7.0, "lowest_empty": -3.79}}, "dipole_e_Å": 0.18, "positions_Å": "O98 4.35 11.82 12.24; Ga102 7.24 13.13 13.68; Ga104 4.74 10.89 13.71; Ga108 5.72 7.92 13.46; O111 -0.06 11.93 14.87; O116 6.11 9.73 13.70; O118 6.01 6.06 13.77; H121 -0.60 12.67 15.19; O122 4.87 11.63 15.45; C123 5.96 11.95 15.99; C124 5.93 11.89 17.53; F125 4.99 12.72 18.00; F126 7.10 12.21 18.07; F127 5.61 10.64 17.91; O128 7.03 12.29 15.45; H129 7.02 5.94 13.96; O130 3.22 9.81 14.20; C131 3.44 8.85 15.02; C132 2.34 8.64 16.10; F133 1.41 7.78 15.63; F134 2.87 8.11 17.20; F135 1.75 9.78 16.41; O136 4.39 8.07 15.04"}, {"state": "CF₃COOH", "formula": "C₂HO₂F₃", "bonded_neighbours_Å": {"H1": "O2 0.97"}, "bader_charges_e": {"H1": 0.61, "O8": -1.18}}]}, "run_times": ["r²SCAN+rVV10 relaxation in our DFT code, with the learned potential PET-MAD choosing the steps, 13 runs (120 to 136 atoms): 47 to 113 s each on 16 vCPUs (AMD EPYC, Intel Xeon).", "r²SCAN+rVV10 single point in our DFT code, with a search for lower electronic states, 13 runs (120 to 136 atoms): 66 to 253 s each on 16 vCPUs (AMD EPYC, AMD EPYC 9755, Intel Xeon).", "search for low forms with the learned potential PET-MAD and D3(BJ), 6 runs (122 to 136 atoms): 1,080 to 5,327 s each on 16 vCPUs (AMD EPYC, Intel Xeon).", "search for low forms with the learned potential PET-MAD and D3(BJ) (120 atoms): 2,287 s on 32 vCPUs (AMD EPYC).", "rev-vdW-DF2 single point in our DFT code, with a search for lower electronic states, 3 runs (120 to 136 atoms): 42 to 133 s each on 16 vCPUs (AMD EPYC, Intel Xeon).", "RPBE single point in our DFT code, with a search for lower electronic states, 3 runs (120 to 136 atoms): 30 to 64 s each on 16 vCPUs (AMD EPYC, Intel Xeon).", "HSE06-D3(BJ) single point in our DFT code, with a search for lower electronic states (120 atoms): 12 s on one H200.", "ωB97M-V single point in our DFT code, with a search for lower electronic states (120 atoms): 27 s on one H200.", "HSE06-D3(BJ) single point in our DFT code, with a search for lower electronic states (128 atoms): 17 s on one H100.", "ωB97M-V single point in our DFT code, with a search for lower electronic states (128 atoms): 36 s on one H100.", "HSE06-D3(BJ) single point in our DFT code, with a search for lower electronic states (136 atoms): 415 s on 16 vCPUs (Intel Xeon).", "ωB97M-V single point in our DFT code, with a search for lower electronic states (136 atoms): 1,364 s on 16 vCPUs (Intel Xeon).", "search for a molecule's low forms with the learned potential OrbMol-v2 (8 atoms): 22 s on 8 vCPUs (AMD EPYC).", "r²SCAN+rVV10 relaxation of a molecule in our DFT code, with the learned potential OrbMol-v2 choosing the steps (8 atoms): 20 s on 16 vCPUs (AMD EPYC).", "r²SCAN+rVV10 single point of a molecule in our DFT code, with a search for lower electronic states (8 atoms): 38 s on 8 vCPUs (AMD EPYC).", "rev-vdW-DF2 single point of a molecule in our DFT code, with a search for lower electronic states (8 atoms): 27 s on 8 vCPUs (AMD EPYC).", "RPBE single point of a molecule in our DFT code, with a search for lower electronic states (8 atoms): 14 s on 8 vCPUs (AMD EPYC).", "HSE06-D3(BJ) single point of a molecule in our DFT code, with a search for lower electronic states (8 atoms): 15 s on one H200.", "ωB97M-V single point of a molecule in our DFT code, with a search for lower electronic states (8 atoms): 19 s on one H200."]}